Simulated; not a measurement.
{"formula": "C9H10ClF2NPd", "space_group": "P-1", "property": "refractive index and optical absorption", "method": {"name": "r²SCAN+rVV10 by independent particles, moved to HSE06's gap, without excitons, local fields, phonons or spin–orbit coupling", "program": "dft", "known_error": "In our tests on three crystals of molecules or rare-gas atoms the refractive index was 6 to 9% too high, partly because their relaxed cells are denser than the measured ones."}, "notes": ["If this gap lies between the filled and the empty d levels of Pd, excitations within that shell can absorb light far below it.", "The onsets rest on HSE06's gap, which is too narrow in such crystals, and leave out excitons, which lower a real edge and so take back much of that error, or reverse it. In our two tests, that gap lay 0.3 and 0.4 eV above the measured edge of absorption.", "Coordinates of k are in the reciprocal axes of the conventional cell.", "The remaining notes are on the crystal's structure and ground state.", "In a crystal of molecules, the gap in r²SCAN+rVV10 was typically 35 to 45% narrower than by G₀W₀ in our tests."], "structure": {"cell": {"a": 7.337, "b": 8.33, "c": 8.917, "alpha": 80.07, "beta": 65.95, "gamma": 72.99}, "sites": [["N", "2i", 0.1545, 0.2137, 0.2306], ["H", "2i", -0.0005, 0.3323, 0.4561], ["H", "2i", 0.041, 0.5836, 0.849], ["H", "2i", 0.0472, 0.1097, 0.4746], ["H", "2i", 0.1496, 0.7669, 0.5956], ["H", "2i", 0.1386, 0.4731, 0.2042], ["H", "2i", 0.2232, 0.3745, 0.0165], ["H", "2i", 0.313, 0.6344, 0.2014], ["H", "2i", 0.3374, 0.0289, 0.6459], ["H", "2i", 0.3757, 0.2382, 0.3174], ["H", "2i", 0.4686, 0.2044, 0.1059], ["Pd", "2i", 0.1306, 0.024, 0.1206], ["C", "2i", 0.0029, 0.2223, 0.4025], ["C", "2i", 0.1169, 0.38, 0.1444], ["C", "2i", 0.3324, 0.8868, 0.2127], ["C", "2i", 0.3685, 0.1669, 0.2284], ["C", "2i", 0.3699, 0.2725, 0.6566], ["C", "2i", 0.3838, 0.712, 0.2354], ["C", "2i", 0.4192, 0.099, 0.6773], ["C", "2i", 0.4301, 0.9808, 0.2589], ["C", "2i", 0.4688, 0.3657, 0.6984], ["Cl", "2i", 0.1162, 0.8013, 0.0003], ["F", "2i", 0.2253, 0.3538, 0.5947], ["F", "2i", 0.4176, 0.5347, 0.6755]], "relaxed_in": "r²SCAN+rVV10", "starting_structure": "a measured one from the Crystallography Open Database"}, "values": {"refractive_index_at_long_wavelengths": 1.8, "electronic_permittivity": 3.23, "refractive_index_at_589_nm": 1.84, "refractive_index_at_589_nm_by_polarisation": {"at 51° from c": 1.61, "at 17° from b": 1.9, "at 41° from a": 1.98}, "birefringence_at_long_wavelengths": 0.329, "birefringence_at_589_nm": 0.369, "abbe_number": 26, "onset_of_direct_absorption_at_1_per_μm_eV": 4.25, "onset_above_band_gap_eV": 0.03, "onset_of_direct_absorption_at_10_per_μm_eV": 5.03, "direct_absorption_at_589_nm_per_μm": 0, "efficiency_of_an_ideal_solar_cell_0.5_μm_thick_by_direct_absorption_percent": 0.0}, "ground_state": {"method": "r²SCAN+rVV10", "program": "dft", "energy_above_hull_meV_per_atom": 256, "magnetic_order": "none"}, "notes_on_the_results": {"notes": ["Every transition is moved up by 1.19 eV, which makes the least direct gap 4.22 eV, as in HSE06. That is also its band gap.", "The transition across r²SCAN+rVV10's least direct gap, at a point near k = (0.26, 0.16, 0.3), is forbidden or nearly so: its Kane energy 2|p|²/m is under 0.01 eV. The first transition at that point whose mean Kane energy is 1 eV or more lies 1.35 eV higher.", "Some polarisation reaches 1 per μm at 4.23 eV, and at 4.43 eV all of them do, a spread of 0.20 eV. The first polarisation lies at 30° from a and the last at 42° from c, 64° apart.", "Up to 11 eV, the mean ε₂, smoothed by 0.1 eV, has peaks of 0.48 at 4.5 eV, 4.1 at 6.0 eV, 7.0 at 6.6 eV and 1.2 at 8.0 eV.", "The remaining notes are on the crystal's structure and ground state.", "Its volume ends 5% smaller than in the measured structure from which it began. The calculation leaves out thermal and zero-point expansion."]}, "run_times": {"this_property": ["HSE06 single point with band energies (48 atoms, 12 k-points, bands at 8 k-points): 45 s on 16 vCPUs (Intel Xeon).", "r²SCAN+rVV10 single point with independent-particle optics (48 atoms, 48 k-points, 216 bands, k·p interpolation between the k-points): 74 s on 16 vCPUs (Intel Xeon).", "r²SCAN+rVV10 single point with independent-particle optics (48 atoms, 48 k-points, 1 k-point for the optics, 78 empty bands): 51 s on 16 vCPUs (Intel Xeon).", "Together these used 45 vCPU-minutes."]}}